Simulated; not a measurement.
{"formula": "Pd3Ag2Au4", "space_group": "C2/m", "property": "relaxed structure and formation energy", "method": {"name": "r²SCAN", "program": "dft", "known_error": "On alloys and other crystals with few anions or none in our tests, it missed measured formation enthalpies by 0.05 eV per atom and volumes by 1.5% on average. Its competing phases and elements may have used any of our builds. Put on one zero, their energies agreed within 0.13 meV per atom in nine of ten, but about one magnetic run in fifty ended in another state."}, "notes": ["A learned potential took the relaxation's first steps, and DFT finished it. No distortion of lower symmetry was looked for, except any that an order of spins or orbitals brings, so the crystal may be unstable against one.", "The values with spin–orbit coupling rest on a further run, with no atom moved. All the others leave it out.", "The hull is built from a list of measured and predicted phases of these elements, in the same method. Most of those were relaxed by a learned potential and then loosely by DFT, which in a few left the potential's cell as it was.", "In our tests the cohesive energies of 22 transition metals missed by 0.4 eV per atom on average, and a compound carries its elements' errors in proportion.", "The states at the Fermi level are averaged over about 0.1 eV.", "A label such as Pd1 counts that element's sites, in the structure's order.", "The formation energy is relative to fcc Pd (ferromagnetic in r²SCAN, unlike the real metal; the moments lower that metal by about 10 meV per Pd atom), fcc Ag and fcc Au.", "Our list of phases has no other structure of this formula, so none was compared."], "structure": {"cell": {"a": 9.001, "b": 4.063, "c": 8.557, "beta": 108.21}, "sites": [["Pd", "2a", 0, 0, 0], ["Pd", "4i", 0.3354, 0, 0.4451], ["Ag", "4i", 0.3305, 0, 0.7744], ["Au", "4i", 0.0044, 0, 0.3362], ["Au", "4i", 0.3347, 0, 0.1111]], "relaxed_in": "r²SCAN", "before_relaxation": {"source": "a calculated one from the Alexandria database", "space_group": "C2/m", "cell": {"a": 9.057, "b": 4.116, "c": 8.643, "beta": 107.96}, "sites": [["Pd", "2a", 0, 0, 0], ["Pd", "4i", 0.3353, 0, 0.445], ["Ag", "4i", 0.3305, 0, 0.7746], ["Au", "4i", 0.0045, 0, 0.3363], ["Au", "4i", 0.3347, 0, 0.1113]]}}, "values": {"formation_energy_eV_per_atom": -0.12, "energy_above_hull_meV_per_atom": 3, "cohesive_energy_eV_per_atom": 3.65, "band_gap_eV": 0.0, "states_at_fermi_level_per_eV_per_atom": 0.29, "unenhanced_sommerfeld_coefficient_mJ_per_K2_per_mol_of_atoms": 0.68, "density_g_per_cm3": 14.78, "volume_Å3_per_atom": 16.51, "magnetic_order": "none", "formation_energy_with_spin_orbit_eV_per_atom": -0.123, "band_gap_with_spin_orbit_eV": 0.0, "states_at_fermi_level_with_spin_orbit_per_eV_per_atom": 0.31, "dimensions_of_bonding": 3, "is_polar": false, "nearest_neighbours_Å": {"Pd–Pd": 2.81, "Au–Au": 2.83, "Pd–Ag": 2.83, "Pd–Au": 2.83}, "neighbours": {"Pd1": "8 Au (4 at 2.85 and 4 at 2.86 Å) and 4 Ag at 2.89 Å [cuboctahedron]", "Pd2": "3 Pd (1 at 2.81 and 2 at 2.88 Å), 6 Au (3 at 2.83 and 3 at 2.86 Å) and 3 Ag (1 at 2.83 and 2 at 2.85 Å) [cuboctahedron]", "Ag": "5 Pd (1 at 2.83, 2 at 2.85 and 2 at 2.89 Å) and 7 Au (2 at 2.85, 4 at 2.86 and 1 at 2.87 Å) [cuboctahedron]", "Au1": "3 Au (1 at 2.83 and 2 at 2.89 Å), 6 Pd (3 at 2.83 and 3 at 2.86 Å) and 3 Ag (2 at 2.85 and 1 at 2.86 Å) [cuboctahedron]", "Au2": "4 Pd (2 at 2.85 and 2 at 2.86 Å), 4 Ag (3 at 2.86 and 1 at 2.87 Å) and 4 Au (2 at 2.87 and 2 at 2.89 Å) [cuboctahedron]"}, "lowest_mixture_of_other_formulas": [{"formula": "Pd2AgAu3", "space_group": "Fddd", "share_of_atoms": 0.778, "formation_energy_eV_per_atom": -0.126, "structure_is_from": "Alexandria"}, {"formula": "Pd3Ag3Au2", "space_group": "Pmmm", "share_of_atoms": 0.148, "formation_energy_eV_per_atom": -0.113, "structure_is_from": "Alexandria"}, {"formula": "PdAg2Au", "space_group": "P4/mmm", "share_of_atoms": 0.074, "formation_energy_eV_per_atom": -0.116, "structure_is_from": "Alexandria"}], "energy_above_that_mixture_meV_per_atom": 3}, "notes_on_the_results": {"notes": ["The relaxed crystal is itself among the listed phases, one from Alexandria.", "No lower state came from starting with parallel spins.", "Its electrons could fill whole bands, but these overlap the next by at least 1.85 eV."]}, "run_times": {"relaxation_and_ground_state": ["The learned potential PET-MAD, first guess at the structure, which DFT may not use (9 atoms): 11 s on 4 vCPUs (AMD EPYC).", "r²SCAN single point, 2 runs (9 atoms): 14 s (72 k-points, spin-polarised) and 18 s (240 k-points, light settings) on 4 vCPUs.", "r²SCAN single point, 3 runs (9 atoms): from 9 s (240 k-points, spin-polarised, light settings) to 13 s (576 k-points) on 16 vCPUs (AMD EPYC), summing to 31 s.", "r²SCAN relaxation (9 atoms, 240 k-points, 5 steps): 11 s on 16 vCPUs (AMD EPYC).", "r²SCAN single point with band energies (9 atoms, 300 k-points, bands at 432 k-points): 19 s on 16 vCPUs (AMD EPYC).", "r²SCAN single point with density of states (9 atoms, 144 k-points, 1,152-point k-mesh for the density of states): 17 s on 16 vCPUs (AMD EPYC).", "r²SCAN+SOC single point with density of states (9 atoms, 144 k-points, 1,152-point k-mesh for the density of states): 50 s on 16 vCPUs (AMD EPYC).", "Together these used 37 vCPU-minutes."]}}